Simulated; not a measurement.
{"property": "capture of carriers at a defect's level", "host": "monoclinic ZrO₂", "formula": "ZrO2", "space_group": "P2_1/c", "defect": "an interstitial N", "symbol": "N_i", "level": "(+5/+4)", "series": ["Capture at the levels of N_i in monoclinic ZrO₂", "Capture at the (+5/+4) level of N_i in monoclinic ZrO₂, alone and with a neighbouring defect", "Capture at the (+5/+4) level of interstitials in monoclinic ZrO₂", "Capture at the (+5/+4) level of interstitial N, in several hosts"], "method": "Every value is calculated by DFT, and not measured, in our plane-wave PAW DFT code. Each is under its method's name: the screened hybrid HSE06; DD-r²SCAN, which is r²SCAN with a share of 1/ε∞ = 0.206 of unscreened exact exchange; the middle-range hybrid HISS; or plain r²SCAN, whose gap is too narrow. The cell has 144 sites, on r²SCAN's lattice, with one mean-value k-point and smooth cutoffs centred on 510 eV (HSE06 and HISS) and 540 eV (DD-r²SCAN and r²SCAN). Each charge's start came from a search of many sites, shapes and spins in r²SCAN and HSE06. HSE06 relaxed those starts. To find two states that a downhill path joins, one charge's structure is then given the other charge and relaxed. Each method relaxed both states at those spins, and followed each along the line through the minima, with closed shells kept unpolarised. Lower electronic states were searched for at both minima's structures, and not at the other points. The points take a looser SCF tolerance than the default, which moved a test's energy by under 0.2 meV. Where the carrier leaves its orbital on the defect, the difference of the two curves is extended as a straight line. Levels have Kumagai and Oba's correction (Phys. Rev. B 89, 195205), and count from that method's own band edges. The ions beyond the cell are added, as a second vibration that a point charge displaces, to the relaxation energies, Huang–Rhys factors, light, barriers and cross-sections. Cross-sections follow Alkauskas, Yan and Van de Walle (Phys. Rev. B 90, 075202), on each method's anharmonic curves. All take HSE06's electron–phonon coupling with the bands within 26 meV of the edge, uncorrected for the cell's charge, and a point charge's Sommerfeld factor at HSE06's harmonic mean mass. That analysis is by our own code. There is no spin–orbit coupling, dispersion term, vibrational entropy or narrowing of the gap by vibrations.", "lab_check": {"result": "This kind missed most of the marks that were set before it was compared with measurements. Only its levels passed. The figures are HSE06's, mostly for Si, Ge and GaN, and no gate oxide or silicon nitride was checked.", "levels": "Passed in HSE06 and DD-r²SCAN, and missed in the other two. 55 of 57 were found, and missed by 0.13 eV on average (10% of the gap), and by up to 0.67. DD-r²SCAN's missed by 0.13, HISS's by 0.18 and r²SCAN's by 0.28. Differences within a host missed by 0.14 eV, which is 90% of their mean size, though those over 0.2 eV had the right sign in 93% of pairs. The only three in oxides (Ga₂O₃ and ZnO) were all about 0.4 eV too shallow (34 to 71% of their depth). HSE06's gaps of GaN and AlN are 8% too narrow, and the other hybrids' 5 to 16% too wide. Oxides' gaps may be further off.", "relaxation_energies": "Missed. 20 were too large by 0.17 eV on average (53% of the measured mean), as an offset and not a factor, and the other hybrids' were larger still. In GaN about 0.07 eV of that comes from how the measured ones are defined. Changes within a host were good to 28%, and those over 0.1 eV had the right sign in 96% of pairs. Ten phonon energies were 37% too low, largely as they leave out the ions beyond the cell.", "light": "Missed. All 16 energies were too low, by 0.45 eV on average (17%; DD-r²SCAN's missed by 12% and HISS's by 11%) and by up to 1.3 in ZnO, though changes over 0.2 eV within a host all had the right sign. Ten widths in GaN were within 11% on average, but their order was unreliable.", "cross_sections": "Missed badly. 30 of 44 got a value. The 16 that release under three times their relaxation energy were off by a median factor of 10, and by up to 10⁵. The other 14 were off by a median factor of about 6,000, and by up to 10¹⁰ or more, nearly all too low, as were all 7 at attractive centres.", "barriers": "Missed. The cross-sections' own had a value for only 11, which missed by 0.02 eV on average, or as much as their size. Of the 16 classical barriers on the curves, 8 were under 0.1 eV, and the rest were 0.12 to 2.3 eV. So a high barrier or a small cross-section here doesn't show that the real capture is slow."}, "known_error": "A random sample, of 69 levels of 25 defects, was repeated in HSE06 in a cell about twice as large, at one k-point. In gaps over 2 eV the levels moved by 0.3% of the gap on average, the relaxation energies by 1.5% of their mean and the barriers by 5% of theirs. In narrower gaps those were 1.3%, 7% and 27%, the last mostly in a few cases. Cross-sections typically moved under twofold, but at worst by over 10⁵ (in Ge). By the later, fuller set of those repeats, about one in nine distances between the minima, and one in seven Huang–Rhys factors, moved by 10% or more. Searching 26 crossings in all coordinates changed their barriers by about 20% of their mean, and lowered 5 by over 0.1 eV. In a small cell, VASP's HSE06 repeated 172 sums of the two relaxation energies to 0.3% of their mean in the wider gaps, and to 0.5% in the narrower. In one more it ended in another electronic state, and was 55% higher. A barrier that rests on an extended curve is rough. Searching 47 defects again, with three times the random moves, found a state that was over 0.1 eV lower at 5 of their 154 stable charges (3%), all in oxides.", "definitions": "Q is the mass-weighted distance along the straight line from the higher charge's minimum (x = 0) to the lower's (x = 1). A charge's relaxation energy is its energy at the other's structure above its own minimum. Its phonon energy is from the cell's curvature along Q about that minimum, and its Huang–Rhys factor counts the phonons in its relaxation. A barrier on the curves is the least classical energy at which the two states meet, with the carrier at its band's edge. Tunnelling or a crossing off the line can make a real activation energy far lower, and a repulsive centre's field adds to it. Marcus's is (released − λ)²/4λ, for the mean relaxation energy λ, where the two are within twofold. A capture is inverted if it releases more than the final charge's relaxation energy. Light's energies are vertical ones, between the level and that band's edge. They're given where they lie in the gap and both charges keep the carrier on the defect, and don't show that it glows. A width is at half height, for a Gaussian. It takes one vibration along the line for all those in the cell, and so is narrower than they would give wherever soft and stiff ones both take part. A cross-section is for direct capture by many phonons alone, into one final structure, and is the coefficient over √(3kT/m), with the density-of-states mass. It leaves out capture through excited or hydrogen-like states, other vibrations, Auger capture and light, so a real one can be far larger. The carrier is taken to be in its band, though many oxides trap holes by themselves. A host's atom between the sites, with an empty site beside it, has sometimes just swung aside by about 1 Å, with its bonds whole. A small v is a vacancy.", "notes_with_values_in_HSE06_unless_they_name_another_method": ["In this host HSE06 traps a hole with no defect, about 0.18 eV from its band's edge. So a defect binds one only by as much as its level is deeper than that.", "Some of these results are doubtful; see the notes after them."], "band_gap_eV": {"HSE06": 5.29, "DD-r²SCAN": 6.01, "HISS": 6.14, "r²SCAN": 4.15}, "level_above_valence_band_eV": {"HSE06": 0.44, "DD-r²SCAN": 0.63, "HISS": 0.72, "r²SCAN": -0.29}, "distance_between_the_minima_u½Å": {"HSE06": 2.42, "DD-r²SCAN": 2.38, "HISS": 2.39, "r²SCAN": 2.33}, "longest_move_of_an_atom_Å": {"HSE06": 0.28, "DD-r²SCAN": 0.28, "HISS": 0.27, "r²SCAN": 0.29}, "part_of_each_relaxation_energy_from_ions_beyond_the_cell_eV": 0.27, "states": [{"charge": 5, "net_spin_μB": 0, "structure_in_HSE06": "One N lies between the sites, with 3 O at 1.23 to 1.25 Å and 3 Zr at 2.54 to 2.94 Å. Of the host's other atoms, these have drawn apart: Zr–O from 2.07 to 2.73 Å.", "relaxation_is_a_rough_one_from_an_extended_curve_in": "r²SCAN", "relaxation_energy_eV": {"HSE06": 1.62, "DD-r²SCAN": 1.66, "HISS": 1.83, "r²SCAN": 1.4}, "phonon_energy_meV": {"HSE06": 47, "DD-r²SCAN": 49, "HISS": 50, "r²SCAN": 46}, "Huang_Rhys_factor": {"HSE06": 32.0, "DD-r²SCAN": 31.0, "HISS": 34.0, "r²SCAN": 28.0}}, {"charge": 4, "net_spin_μB": 1, "structure_in_HSE06": "One N lies between the sites, with 3 O at 1.30 to 1.32 Å and 3 Zr at 2.58 to 2.79 Å.", "relaxation_energy_eV": {"HSE06": 1.56, "DD-r²SCAN": 1.61, "HISS": 1.65, "r²SCAN": 1.46}, "phonon_energy_meV": {"HSE06": 48, "DD-r²SCAN": 50, "HISS": 50, "r²SCAN": 48}, "Huang_Rhys_factor": {"HSE06": 30.0, "DD-r²SCAN": 30.0, "HISS": 31.0, "r²SCAN": 28.0}}], "electron_capture": {"reaction": "N_i(+5) + e⁻ → N_i(+4)", "centre": "attractive", "energy_released_eV": {"HSE06": 4.85, "DD-r²SCAN": 5.38, "HISS": 5.41, "r²SCAN": 4.44}, "barrier_on_the_curves_eV": {"HSE06": "not found, as the level stops moving", "DD-r²SCAN": "not found, as the level stops moving", "HISS": "not found, as the level stops moving", "r²SCAN": "not found, as the level stops moving"}, "Marcus's_barrier_eV": {"HSE06": 1.66, "DD-r²SCAN": 2.15, "HISS": 1.94, "r²SCAN": 1.59}, "emitted_light_eV": {"HSE06": 3.28, "DD-r²SCAN": 3.77, "HISS": 3.76, "r²SCAN": 2.98}, "its_width_at_0_K_eV": {"HSE06": 0.56, "DD-r²SCAN": 0.57, "HISS": 0.59, "r²SCAN": 0.54}, "no_cross_section": "The curves give none."}, "hole_capture": {"reaction": "N_i(+4) + h⁺ → N_i(+5)", "centre": "repulsive", "energy_released_eV": {"HSE06": 0.44, "DD-r²SCAN": 0.63, "HISS": 0.72, "r²SCAN": -0.29}, "Marcus's_barrier_eV": {"HSE06": 0.21, "DD-r²SCAN": 0.16, "HISS": 0.15, "r²SCAN": 0.52}, "absorbed_light_that_frees_the_carrier_eV": {"HSE06": 2.01, "DD-r²SCAN": 2.24, "HISS": 2.37, "r²SCAN": 1.17}, "no_cross_section": "No usable electron–phonon coupling was obtained."}, "agreement_between_methods": {"the_level_lies": {"in the gap's lower half": "HSE06, DD-r²SCAN and HISS", "outside the gap": "r²SCAN"}, "the_electron's_capture_is": {"inverted": "HSE06, DD-r²SCAN, HISS and r²SCAN"}, "the_hole's_capture_is": {"not inverted": "HSE06, DD-r²SCAN, HISS and r²SCAN"}, "range_of_λ_among_the_hybrids_as_percent_of_its_mean": 9}, "atoms_in_HSE06": {"orbital_that_takes_the_carrier": "By Löwdin's projections at x = 0.5 and one k-point, which can make like atoms differ, it has 38% on N1 (mostly p), 16% on O1 (mostly p), 16% on O2 (mostly p) and 15% on O3 (mostly p), and 1% on the half of the atoms that is furthest from the defect.", "bonds_and_near_distances_that_change_most_Å_from_+5_to_+4": ["Zr5–O1 2.733 → 2.567", "Zr3–N1 2.936 → 2.787", "Zr1–O3 2.444 → 2.310", "Zr4–O3 2.517 → 2.399", "Zr1–O1 2.353 → 2.256", "Zr2–N1 2.819 → 2.733"], "columns": "atom | place at x = 0, in Å from the defect's middle | move to x = 1, in Å | moments at x = 0 and 1, in μB | Bader charges likewise", "nearest_atoms": ["N1 | 0.00 0.00 0.00 | -0.24 -0.13 -0.07 | 0.00 0.42 | 0.96 0.68", "O1 | 0.24 -1.20 0.00 | 0.01 -0.14 -0.07 | 0.00 0.15 | -0.59 -0.76", "O2 | -0.21 0.67 1.01 | 0.01 -0.04 -0.03 | 0.00 0.17 | -0.62 -0.74", "O3 | 0.01 0.60 -1.09 | 0.01 -0.06 -0.08 | 0.00 0.14 | -0.64 -0.77", "Zr1 | 2.16 -0.57 -1.22 | -0.09 0.02 0.06 | 0.00 0.01 | 2.64 2.68", "O4 | 2.41 0.91 0.31 | 0.03 0.01 0.02 | 0.00 0.00 | -1.39 -1.38", "Zr2 | -1.42 2.36 -0.61 | 0.02 -0.07 -0.01 | 0.00 0.01 | 2.69 2.71", "Zr3 | -1.85 -0.32 2.25 | 0.03 0.04 -0.04 | 0.00 0.01 | 2.72 2.73", "Zr4 | -0.85 -0.21 -3.31 | 0.01 0.01 0.03 | 0.00 0.00 | 2.74 2.74", "Zr5 | -1.43 -3.27 -0.62 | 0.04 0.03 0.01 | 0.00 0.01 | 2.70 2.71"]}, "curves_in_HSE06": {"columns": "x | Q in u½Å | the cell's energy in eV above its own minimum, of N_i(+5) | of N_i(+4). Brackets mark a point that the curve leaves out, as one charge's electrons are changing their state there or before it, and a dash one that wasn't obtained.", "points": ["-1.30 | -3.15 | 2.591 | 4.701", "-0.95 | -2.29 | 1.393 | 3.535", "-0.62 | -1.49 | 0.597 | 2.661", "-0.30 | -0.73 | 0.143 | 1.937", "0.00 | 0.00 | 0.000 | 1.295", "0.25 | 0.60 | 0.097 | 0.799", "0.50 | 1.21 | 0.381 | 0.382", "0.75 | 1.81 | 0.821 | 0.101", "1.00 | 2.42 | 1.351 | 0.000", "1.30 | 3.14 | (1.919) | 0.149", "1.60 | 3.86 | (2.354) | 0.592", "1.93 | 4.67 | – | 1.347", "2.39 | 5.78 | – | (1.961)"]}, "host_crystal": {"primitive_cell_Å": ["5.1534 0.0000 -0.0098", "0.0000 5.2249 0.0000", "-0.8617 0.0000 5.2606"], "supercell_matrix": [[-1, -2, -1], [1, -2, 1], [-2, 1, 1]], "nearest_image_Å": 12.5, "means_over_directions_in_r²SCAN": {"optical_permittivity": 4.86, "static_permittivity": 20.1, "mean_longitudinal_optical_phonon_meV": 87}, "masses_of_one_band_and_valley_in_HSE06": {"electron": {"density_of_states": 3.1, "harmonic_mean": 1.4}, "hole": {"density_of_states": 3.3, "harmonic_mean": 2.6}}}, "notes_on_the_results": {"notes_with_values_in_HSE06_unless_they_name_another_method": ["This N_i(+5) lies 0.06 eV above the lowest that was found at that charge. The level between the two charges' lowest states is at 0.50 eV from the valence band's edge.", "At the other charge's structure N_i(+5) has a lower electronic state than the one whose values are given: by 0.19 eV in HSE06 (net spin 0 μB), 0.28 eV in DD-r²SCAN (net spin 0 μB) and 0.09 eV in HISS (net spin 0 μB).", "N_i(+4) is never the lowest charge (a negative U), by at least 0.10 eV: +5 and +3 are equal at 0.40 eV from the valence band's edge.", "In HSE06, DD-r²SCAN, HISS and r²SCAN the charge correction of N_i(+5) is large or fits poorly, so the level is less sure.", "In HSE06, DD-r²SCAN, HISS and r²SCAN the level stops moving along the line before it reaches the conduction band. An excited state, which an extended curve may follow, or other motions could still take it there, so this doesn't show that electrons are captured slowly.", "In r²SCAN the level lies outside the gap, so one of the two charges would give up its carrier to a band.", "In r²SCAN the curves leave out one or more points at or between the minima, from where the energy or slope breaks from their trend, so barriers beyond that are less sure.", "With no defect, this host traps two holes in HSE06 as an O–O bond, and this level is little deeper than that, if at all. "]}, "run_times": ["HSE06 relaxation and search for lower electronic states in our DFT code, 3 runs (145 atoms): 23 to 27 s each on one H100.", "HSE06 in our DFT code: both charges' relaxations, the points of both curves, and the searches for lower electronic states (145 atoms): 181 s on one H100.", "HSE06 relaxation of the perfect supercell, and band edges in the primitive cell, in our DFT code (144 atoms): 16 s on one H200.", "HSE06 electron–phonon couplings with the band edges in our DFT code (145 atoms): 53 s on one H100.", "DD-r²SCAN in our DFT code: both charges' relaxations, the points of both curves, and the searches for lower electronic states (145 atoms): 268 s on one H100.", "DD-r²SCAN relaxation of the perfect supercell, and band edges in the primitive cell, in our DFT code (144 atoms): 24 s on one H200.", "HISS in our DFT code: both charges' relaxations, the points of both curves, and the searches for lower electronic states (145 atoms): 302 s on one H100.", "HISS relaxation of the perfect supercell, and band edges in the primitive cell, in our DFT code (144 atoms): 33 s on one H200.", "r²SCAN in our DFT code: both charges' relaxations, the points of both curves, and the searches for lower electronic states (145 atoms): 963 s on 32 vCPUs (Intel Xeon 6975P-C).", "r²SCAN relaxation of the perfect supercell, and band edges in the primitive cell, in our DFT code (144 atoms): 12 s on 32 vCPUs (AMD EPYC)."]}